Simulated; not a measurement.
{"material": "A stack of MoSe₂, WSe₂ and WSe₂, from the bottom, stacked as AbA CaC BcB", "series": ["A stack of MoSe₂, WSe₂ and WSe₂, from the bottom: the stacking changes"], "method": "Plane-wave PAW DFT in VASP, with static nuclei and a dipole correction, for a free-standing stack. It's relaxed in r²SCAN+rVV10 at 380 eV and 12×12 k-points, and again in each of rev-vdW-DF2, optB86b-vdW and LDA, on that method's own lattice. The layers are strained to one lattice, at which their tensions cancel, so there is no moiré. HSE06-D3(BJ) gives single points on the r²SCAN+rVV10 structures, at 350 eV and 9×9 k-points. Levels are generalised Kohn–Sham ones, on the mesh and the lines of symmetry, or for HSE06 on its mesh and at the main method's edges and valleys. Spin–orbit coupling is left out unless it's named, and starts with spin were tried in r²SCAN+rVV10. Each layer's type of structure is assumed, and it may never have been made in that form. The stacking is chosen, and keeps its threefold symmetry. It needn't be the lowest. The FFT grids are set by hand, so that compared runs share them, and VASP warns wherever one is under its accurate size.", "definitions": "A stacking's letters are its planes' sites from the bottom, with capitals for the anions and a space between layers. Two layers are parallel if the sites run the same way from the first plane of each to its second. The binding energy is against the layers alone on the same lattice, per area of one interface, and a spacing is between the facing planes of atoms. The potential's step is the electrostatic potential in the vacuum above less that below, and so is positive where the dipole points up. An electron's vacuum level is that much higher below than above. The polarisation is the dipole per area, which is ε₀ times the step. The moved electrons are those that cross the middle of a gap as the layers are put together.", "known_errors": ["Against measurements, r²SCAN+rVV10's mean absolute error, as a share of their mean, is 16% for the steps of BN's and four dichalcogenides' parallel stacks of 2 to 6 layers (chiefly Wang et al., arXiv:2108.07659, and Cao et al., arXiv:2407.20303; 14 values, mostly too low; 18% in changes between like cases, with 13 of 16 the right way; mark met); 0.3% for hexagonal layers' lattice constants, against their bulk crystals' (11 values, mostly too high; 2.2% in changes between like cases, with 53 of 53 the right way; mark met); 1.6% for the distances between layers' middles, against their bulk crystals' (13 values, mostly too high; 3.4% in changes between like cases, with 67 of 67 the right way; mark met). The marks are our own, and were set beforehand.", "r²SCAN+rVV10's steps are 10% off measured ones in bilayers and 20% in thicker stacks, for BN and dichalcogenides. It puts MoS₂'s above those of WS₂, MoSe₂ and WSe₂, where the one study of all four puts it lowest.", "The LDA has no long-range dispersion. Its binding energies in an early sample of bilayers differ from r²SCAN+rVV10's by 34% (144 cases, mostly below, and 50% at worst).", "Band edges and gaps weren't checked against measurements. These methods' gaps, HSE06's included, are usually under a free layer's quasiparticle gap."], "layers": [{"layer": "MoSe₂", "structure": "trigonal prismatic (H)", "r²SCAN+rVV10": {"own_lattice_constant_A": 3.302, "strain_percent": 0.02, "size_of_its_own_step_V": 0.0}}, {"layer": "WSe₂", "structure": "trigonal prismatic (H)", "r²SCAN+rVV10": {"own_lattice_constant_A": 3.303, "strain_percent": -0.01, "size_of_its_own_step_V": 0.0}}], "each_layer_against_the_one_below": ["parallel", "parallel"], "lattice_constant_A": {"r²SCAN+rVV10": 3.303, "rev-vdW-DF2": 3.297, "optB86b-vdW": 3.295, "LDA": 3.25}, "binding_energy_meV_per_A2": {"r²SCAN+rVV10": 21.61, "LDA": 12.63}, "spacings_from_the_bottom_A": {"r²SCAN+rVV10": [3.262, 3.278], "rev-vdW-DF2": [3.164, 3.184], "optB86b-vdW": [3.178, 3.198], "LDA": [3.056, 3.083]}, "potential's_step_mV": {"r²SCAN+rVV10": 131.8, "rev-vdW-DF2": 148.3, "optB86b-vdW": 142.2, "LDA": 178.9, "HSE06-D3(BJ)": 119.0}, "methods_agree_on_its_sign": "yes", "polarisation_pC_per_m": {"r²SCAN+rVV10": 1.167, "rev-vdW-DF2": 1.313, "optB86b-vdW": 1.259, "LDA": 1.584, "HSE06-D3(BJ)": 1.054}, "electrons_moved_up_across_each_gap_1e12_per_cm2": {"r²SCAN+rVV10": [-2.58, -1.34]}, "gap_eV": {"r²SCAN+rVV10": 1.218, "rev-vdW-DF2": 1.111, "rev-vdW-DF2 with spin–orbit coupling": 0.991, "optB86b-vdW": 1.135, "LDA": 1.047, "HSE06": 1.583}, "valence_and_conduction_edges_against_the_vacuum_above_eV": {"r²SCAN+rVV10": [-5.094, -3.876], "rev-vdW-DF2": [-5.094, -3.983], "rev-vdW-DF2 with spin–orbit coupling": [-5.043, -4.051], "optB86b-vdW": [-5.062, -3.927], "LDA": [-5.054, -4.007], "HSE06": [-5.278, -3.695]}, "their_places": {"r²SCAN+rVV10": ["Γ, with 18%, 62% and 20% on the layers from the bottom", "K, with 100%, 0% and 0% on the layers from the bottom"], "rev-vdW-DF2 with spin–orbit coupling": ["K, with 0%, 99% and 1% on the layers from the bottom", "0.56 of the way from Γ to K, with 31%, 42% and 27% on the layers from the bottom"], "HSE06": ["Γ, with 17%, 62% and 21% on the layers from the bottom", "K, with 100%, 0% and 0% on the layers from the bottom"]}, "r²SCAN+rVV10_structure": {"cell_A": [[2.8604, -1.6514, 0.0], [2.8604, 1.6514, 0.0], [0.0, 0.0, 31.0]], "fractional_positions": {"Se": "0.0000 0.0000 0.2334; 0.0000 0.0000 0.3406; 0.6667 0.6667 0.4458; 0.6667 0.6667 0.5534; 0.3333 0.3333 0.6591; 0.3333 0.3333 0.7667", "Mo": "0.3333 0.3333 0.2870", "W": "0.0000 0.0000 0.4996; 0.6667 0.6667 0.7130"}}, "run_times": ["r²SCAN+rVV10 relaxation in VASP, 8 runs (3 atoms): 38 to 112 s each on 8 vCPUs (AMD EPYC).", "r²SCAN+rVV10 relaxation in VASP, 5 runs (3 to 9 atoms): 89 to 465 s each on 16 vCPUs (AMD EPYC, Intel Xeon).", "r²SCAN+rVV10 single point and bands in VASP (9 atoms): 331 s on 16 vCPUs (AMD EPYC).", "rev-vdW-DF2 relaxation in VASP, 11 runs (3 to 9 atoms): 27 to 260 s each on 8 vCPUs (AMD EPYC, Intel Xeon).", "rev-vdW-DF2 single point and bands in VASP (9 atoms): 187 s on 16 vCPUs (AMD EPYC).", "rev-vdW-DF2 single point and bands with spin–orbit coupling in VASP (9 atoms): 482 s on 32 vCPUs (AMD EPYC).", "optB86b-vdW relaxation in VASP, 11 runs (3 to 9 atoms): 34 to 287 s each on 8 vCPUs (AMD EPYC, Intel Xeon).", "optB86b-vdW single point and bands in VASP (9 atoms): 173 s on 16 vCPUs (AMD EPYC).", "LDA relaxation in VASP, 11 runs (3 to 9 atoms): 19 to 249 s each on 8 vCPUs (AMD EPYC).", "LDA single point and bands in VASP (9 atoms): 133 s on 16 vCPUs (AMD EPYC).", "r²SCAN+rVV10 single points with spin in VASP (9 atoms): 650 s on 16 vCPUs (AMD EPYC).", "r²SCAN+rVV10 single points of the layers, together and alone, in VASP (9 atoms): 195 s on 16 vCPUs (Intel Xeon).", "HSE06-D3(BJ) single point in VASP (9 atoms): 3,265 s on 32 vCPUs (AMD EPYC)."]}